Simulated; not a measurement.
{"series": "Reduction of Mo(V) with 2 × L, at a net charge of −1, to Mo(IV), with no proton", "what_changes": "the ligand L", "about": "These values are gathered from the members' own records, and the series may have further members that aren't given here. A pair of members is compared in the methods that have both. The methods disagree on it if two put it in opposite orders, each by more than any stated margin, and it's otherwise too close to tell if one is within that margin. Signs are counted likewise. A percentage is null where the mean size is within the margin. Agreement between methods doesn't show that they're right.", "quantities": [{"quantity": "standard potential against the hydrogen electrode, in V, with 12 outer waters", "methods_and_checks": ["Single points in def2-TZVPD and SMD water, with any CCSD(T) in a local approximation (DLPNO) and near its basis limit, on B3LYP-D4's structures and vibrations of the lowest forms that a learned potential proposed, at 25 °C. Any CCSD(T) has ωB97M-V's outer waters. All methods share their arrangements, which scatter by about 6 kJ/mol a solute, so small differences between members may be chance. Against 76 potentials that were measured, or follow from measured constants, ωB97M-V's values with 12 outer waters were 0.20 V off on average (34% of their mean size), with a mean error of +0.12. The other methods' average misses were: PBE0-D3(BJ) 0.19, r²SCAN-D4 0.31, CCSD(T) 0.08 (on 12). Between like-charged cases that differ only in the ion or the ligand, the 104 changes were off by 35% of their measured mean size, and 96% of the 83 of 0.2 V or more had the right sign. Within one oxidation state, the 46 changes were off by 14% of their measured mean size, and 100% of the 35 of 0.2 V or more had the right sign. The check of ωB97M-V, whose marks were 0.3 V, 50% and 85%, was passed."], "members": [{"member": "chloride", "note": "[MoOCl₂(OH)₂(H₂O)]⁻ + e⁻ ⇌ [MoCl₂(OH)₄]²⁻.", "ωB97M-V": -0.37, "PBE0-D3(BJ)": -0.42, "r²SCAN-D4": -0.62}, {"member": "fluoride", "note": "[MoOF₂(OH)₂]⁻ + H₂O + e⁻ ⇌ [MoF₂(OH)₄]²⁻.", "ωB97M-V": -0.65, "PBE0-D3(BJ)": -0.76, "r²SCAN-D4": -0.91}], "agreement": {"margin": 0.05, "all methods": {"on_each_member's_sign": {"agree": 2, "disagree": 0}, "on_each_pair's_order": {"agree": 1, "disagree": 0}}, "PBE0-D3(BJ) against ωB97M-V": {"on_each_member's_sign": {"agree": 2, "disagree": 0}, "on_each_pair's_order": {"agree": 1, "disagree": 0}, "mean_difference": -0.08, "mean_absolute_difference_as_percent_of_the_mean_size": 15.7, "mean_absolute_difference_in_changes_between_members_as_percent_of_their_mean_size": 21.4}, "r²SCAN-D4 against ωB97M-V": {"on_each_member's_sign": {"agree": 2, "disagree": 0}, "on_each_pair's_order": {"agree": 1, "disagree": 0}, "mean_difference": -0.255, "mean_absolute_difference_as_percent_of_the_mean_size": 50.0, "mean_absolute_difference_in_changes_between_members_as_percent_of_their_mean_size": 3.6}}}, {"quantity": "standard potential against the hydrogen electrode, in V, with no outer waters", "methods_and_checks": ["Single points in def2-TZVPD and SMD water, with any CCSD(T) in a local approximation (DLPNO) and near its basis limit, on B3LYP-D4's structures and vibrations of the lowest forms that a learned potential proposed, at 25 °C. Each species' form was chosen by ωB97M-V, allowing for outer waters, and so needn't be its lowest without them, or in another method. Against 76 potentials that were measured, or follow from measured constants, ωB97M-V's values with no outer waters were 0.47 V off on average (83% of their mean size), with a mean error of +0.43. The other methods' average misses were: PBE0-D3(BJ) 0.36, r²SCAN-D4 0.27, LC-ωPBE-D3(BJ) 0.44, CCSD(T) 0.29 (on 12). Between like-charged cases that differ only in the ion or the ligand, the 104 changes were off by 29% of their measured mean size, and 99% of the 83 of 0.2 V or more had the right sign. Within one oxidation state, the 46 changes were off by 18% of their measured mean size, and 100% of the 35 of 0.2 V or more had the right sign. The check of ωB97M-V, whose marks were 0.3 V, 50% and 85%, was missed."], "members": [{"member": "chloride", "note": "[MoOCl₂(OH)₂(H₂O)]⁻ + e⁻ ⇌ [MoCl₂(OH)₄]²⁻.", "ωB97M-V": -0.66, "PBE0-D3(BJ)": -0.94, "r²SCAN-D4": -1.12, "LC-ωPBE-D3(BJ)": -0.77}, {"member": "fluoride", "note": "[MoOF₂(OH)₂]⁻ + H₂O + e⁻ ⇌ [MoF₂(OH)₄]²⁻.", "ωB97M-V": -1.09, "PBE0-D3(BJ)": -1.43, "r²SCAN-D4": -1.57, "LC-ωPBE-D3(BJ)": -1.23}], "agreement": {"margin": 0.05, "all methods": {"on_each_member's_sign": {"agree": 2, "disagree": 0}, "on_each_pair's_order": {"agree": 1, "disagree": 0}}, "PBE0-D3(BJ) against ωB97M-V": {"on_each_member's_sign": {"agree": 2, "disagree": 0}, "on_each_pair's_order": {"agree": 1, "disagree": 0}, "mean_difference": -0.31, "mean_absolute_difference_as_percent_of_the_mean_size": 35.4, "mean_absolute_difference_in_changes_between_members_as_percent_of_their_mean_size": 14.0}, "r²SCAN-D4 against ωB97M-V": {"on_each_member's_sign": {"agree": 2, "disagree": 0}, "on_each_pair's_order": {"agree": 1, "disagree": 0}, "mean_difference": -0.47, "mean_absolute_difference_as_percent_of_the_mean_size": 53.7, "mean_absolute_difference_in_changes_between_members_as_percent_of_their_mean_size": 4.7}, "LC-ωPBE-D3(BJ) against ωB97M-V": {"on_each_member's_sign": {"agree": 2, "disagree": 0}, "on_each_pair's_order": {"agree": 1, "disagree": 0}, "mean_difference": -0.125, "mean_absolute_difference_as_percent_of_the_mean_size": 14.3, "mean_absolute_difference_in_changes_between_members_as_percent_of_their_mean_size": 7.0}}}]}